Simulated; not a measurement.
{"formula": "Rh4IrPt4", "space_group": "I4/mmm", "property": "Mössbauer parameters", "of": {"nucleus": "193Ir"}, "method": {"name": "r²SCAN", "program": "dft", "known_error": "These runs use's own PAW data, which differ from the ground state's."}, "notes": ["Spin–orbit coupling is left out, which can move the gradients at and beside Ir and Pt. In our tests it moved some heavy elements' by next to nothing, and Bi's in Bi₂Se₃ by over half."], "structure": {"cell": {"a": 8.212, "c": 3.858}, "sites": [["Rh", "8i", 0.3367, 0, 0], ["Ir", "2a", 0, 0, 0], ["Pt", "8h", 0.3335, 0.3335, 0]], "relaxed_in": "r²SCAN", "starting_structure": "a calculated one from the Alexandria database"}, "values": {"sites": {"Ir": {"isomer_shift_mm_per_s": -0.25, "quadrupole_splitting_mm_per_s": 0.12, "Vzz_1e21_V_per_m2": 0.75, "asymmetry": 0, "Vzz_axis": "along c"}}}, "ground_state": {"method": "r²SCAN", "program": "dft", "energy_above_hull_meV_per_atom": 42, "magnetic_order": "none"}, "notes_on_the_results": {"notes": ["The parameters are for atoms at rest. Velocities are for the γ ray of 73 keV. The splitting has the sign of eQVzz, for the ground level's tabulated quadrupole moment Q of +751 mb (Stone, IAEA, INDC(NDS)-0833, 2021).", "By Löwdin's projections in the DFT code, Ir's d orbitals hold 7.89 electrons, and dxy + dx²−y² − (dxz + dyz)/2 − dz² is +0.04, with z along the axis of Vzz. These counts move charge from anions to cations, so they compare only between sites with like neighbours, and to about 0.03 electron. A positive imbalance makes Vzz more positive, but uneven p orbitals, which aren't counted, often outweigh it.", "The isomer shift is against Ir metal, from the density at the nucleus by a straight line that is fitted to the measured shifts of 7 sites. So few sites make the known error itself unsure, and five of them are complex ions, which we calculated in salts of our own choice."]}, "run_times": {"this_property": ["r²SCAN single point with electric field gradients (9 atoms, 3,000 k-points): 2.4 min on 4 vCPUs (Intel Xeon).", "r²SCAN single point with electric field gradients on a coarser k-mesh as a check (9 atoms, 1,536 k-points): 42 s on 4 vCPUs (Intel Xeon).", "r²SCAN single point (9 atoms, 648 k-points): 27 s on 4 vCPUs (AMD EPYC).", "Together these used 14 vCPU-minutes."]}}